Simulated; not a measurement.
{"material": "amorphous Be₀.₉P₀.₁O₁.₁₅ on 4H-SiC", "family": "amorphous insulators on GaN and silicon carbide", "design": {"channel": "4H-SiC", "host": "Be", "guest": "P", "share": 0.1, "nitrogen": 0}, "what": "one cell of amorphous Be₀.₉P₀.₁O₁.₁₅", "formula": "Be59O74P6", "method": "Quenched from the melt with the learned potential PET-MAD, which also gave the vibrations, and relaxed with its cell in r²SCAN (our DFT code). The gap with vibrations is from one snapshot, so its difference from the gap at rest is noisy. A gap is at Γ. It passes over one filled level for every 20 anions, and up to as many empty ones that are spread over fewer than ten atoms. The optical permittivity is from r²SCAN in VASP.", "check_against_measurements": {"summary": "Barriers for holes were compared with 18 photoemission values from three groups, mostly of simple oxides on GaN. A change of insulator within one group's values was 0.63 eV off, against 1.03 eV for predicting no change, but among the metal oxides alone it was hardly better than predicting no change. Barriers for electrons failed the same check (1.6 eV off, no better than no change), and oxynitrides, the interface's own dipole and the other properties are unchecked.", "properties": {"barrier for holes": {"bar": "missed, with an error in a change of 0.63 eV, where 0.5 was allowed and predicting no change gives 1.03", "least_change_taken_as_resolved": "0.65 eV"}}, "failed": {"barrier for electrons": "an error in a change of 1.63 eV, against a bar of 0.50 and 1.60 for predicting no change"}}, "known_limit": "Against 12 measured cases on GaN and SiC, ten of this method's conduction edges were within about 0.8 eV, as often high as low. MgO's was about 3 eV too low, and that of an oxide of Al and Ti 1.5 eV too high. So a change in the barrier for electrons between insulators was no better than predicting none.", "caveats": ["By our own rule, a cell is partly crystallised if its cations' strongest Bragg peak is over half a perfect crystal's. Glassy ones have 0.15 to 0.4 of it, and some lie between.", "The hybrid's gaps of these glasses can miss those of real films by about 2 eV either way. Silica's is 9.9 eV against a measured 8.9 (Afanas'ev and Stesmans, 2000), and MgO's barriers on GaN are 2.3 eV for holes and 0.1 for electrons, against a measured 1.2 and 2.8 (Supardan and colleagues, 2019)."], "quench_ps": 13.8, "partly_crystallised": false, "density_g_cm3": 2.34, "optical_permittivity_zz": 2.521, "gap_ev": {"r2scan": 5.757, "hse06": 6.919, "dielectric_dependent_pbe0": 9.148, "dielectric_dependent_pbe0_with_vibrations": 8.633}, "cations": {"Be": {"anions_around": 3.424, "median_bond_angstrom": 1.586}, "P": {"anions_around": 4.0, "median_bond_angstrom": 1.525}}, "largest_force_left_ev_angstrom": 0.051, "structure_from_learned_potential": {"lattice_angstrom": [[11.04, 0.0, 0.0], [0.0, 11.04, 0.0], [0.0, 0.0, 11.04]], "sites_fractional": [["O", 0.7874, 0.3106, 0.1624], ["Be", 0.5623, 0.1952, 0.5442], ["Be", 0.873, 0.9019, 0.1186], ["Be", 0.4801, 0.3277, 0.0768], ["O", 0.4734, 0.8332, 0.2029], ["O", 0.5807, 0.9688, 0.049], ["Be", 0.0363, 0.6814, 0.8927], ["Be", 0.6772, 0.7545, 0.4218], ["O", 0.0016, 0.4351, 0.1581], ["Be", 0.0733, 0.6595, 0.4238], ["O", 0.9628, 0.2261, 0.9847], ["O", 0.4516, 0.9606, 0.5831], ["Be", 0.5782, 0.022, 0.619], ["Be", 0.435, 0.6172, 0.6105], ["O", 0.8721, 0.0881, 0.5416], ["Be", 0.2886, 0.6391, 0.8871], ["O", 0.687, 0.6246, 0.9731], ["Be", 0.9144, 0.2049, 0.8296], ["O", 0.7184, 0.4835, 0.6741], ["Be", 0.7968, 0.92, 0.3261], ["O", 0.3842, 0.3069, 0.9706], ["O", 0.6798, 0.9702, 0.2757], ["O", 0.7962, 0.8498, 0.8559], ["Be", 0.5123, 0.6861, 0.2341], ["O", 0.2287, 0.9091, 0.7205], ["Be", 0.3666, 0.5665, 0.1821], ["O", 0.0515, 0.0994, 0.1807], ["Be", 0.5637, 0.9523, 0.1997], ["Be", 0.7649, 0.6007, 0.6091], ["Be", 0.9811, 0.1042, 0.0596], ["Be", 0.9152, 0.3475, 0.0607], ["Be", 0.806, 0.5524, 0.9429], ["O", 0.8959, 0.6514, 0.9053], ["O", 0.0445, 0.2746, 0.7779], ["O", 0.6536, 0.6872, 0.2803], ["O", 0.0674, 0.2261, 0.4412], ["O", 0.6718, 0.1165, 0.8997], ["O", 0.0095, 0.5465, 0.359], ["O", 0.9136, 0.9891, 0.0187], ["P", 0.0555, 0.3927, 0.6976], ["Be", 0.0958, 0.2579, 0.9184], ["O", 0.3705, 0.8493, 0.0009], ["O", 0.4323, 0.3116, 0.2155], ["Be", 0.185, 0.005, 0.6317], ["Be", 0.1617, 0.1137, 0.432], ["Be", 0.7551, 0.9968, 0.5394], ["O", 0.342, 0.8634, 0.402], ["Be", 0.2503, 0.2842, 0.0215], ["Be", 0.1612, 0.1725, 0.2143], ["O", 0.2381, 0.5279, 0.1478], ["O", 0.5352, 0.6217, 0.707], ["Be", 0.6898, 0.1843, 0.7764], ["Be", 0.2934, 0.7323, 0.335], ["O", 0.2996, 0.9788, 0.1718], ["O", 0.3582, 0.7282, 0.8151], ["O", 0.7983, 0.2669, 0.7701], ["Be", 0.7346, 0.569, 0.344], ["Be", 0.4804, 0.9076, 0.9347], ["Be", 0.5804, 0.5577, 0.0372], ["O", 0.9112, 0.9213, 0.251], ["Be", 0.9324, 0.1904, 0.4602], ["Be", 0.7772, 0.7444, 0.9629], ["Be", 0.6813, 0.8815, 0.7784], ["O", 0.3125, 0.5066, 0.8655], ["Be", 0.327, 0.1864, 0.6156], ["O", 0.2705, 0.3818, 0.3975], ["O", 0.4374, 0.2651, 0.5444], ["O", 0.934, 0.4087, 0.6339], ["Be", 0.0948, 0.8712, 0.729], ["O", 0.699, 0.4317, 0.3394], ["O", 0.9168, 0.0638, 0.7921], ["Be", 0.8763, 0.9686, 0.8869], ["O", 0.5494, 0.788, 0.4683], ["O", 0.8476, 0.2633, 0.3763], ["Be", 0.3128, 0.5549, 0.4149], ["Be", 0.3476, 0.0496, 0.2819], ["O", 0.6275, 0.0824, 0.489], ["Be", 0.3151, 0.8064, 0.7153], ["O", 0.4788, 0.6127, 0.1116], ["Be", 0.7552, 0.6966, 0.1808], ["O", 0.2572, 0.1492, 0.3202], ["O", 0.9986, 0.7648, 0.4764], ["O", 0.2094, 0.6536, 0.4156], ["Be", 0.8614, 0.7521, 0.5209], ["O", 0.353, 0.2106, 0.7476], ["O", 0.2343, 0.1057, 0.5582], ["O", 0.7796, 0.8664, 0.4568], ["O", 0.5612, 0.1921, 0.0811], ["Be", 0.5889, 0.4936, 0.7252], ["P", 0.4324, 0.8471, 0.506], ["Be", 0.9387, 0.0441, 0.6561], ["O", 0.6927, 0.9579, 0.6646], ["O", 0.5564, 0.8438, 0.8333], ["O", 0.7582, 0.6376, 0.469], ["O", 0.6396, 0.219, 0.3059], ["Be", 0.8105, 0.3826, 0.6955], ["Be", 0.7165, 0.3784, 0.0547], ["O", 0.3724, 0.7517, 0.5946], ["O", 0.8255, 0.4238, 0.982], ["Be", 0.5181, 0.2025, 0.2264], ["Be", 0.4774, 0.2688, 0.7146], ["Be", 0.1511, 0.4185, 0.1205], ["P", 0.7467, 0.3095, 0.2984], ["O", 0.046, 0.955, 0.6224], ["O", 0.1441, 0.3833, 0.9782], ["Be", 0.8861, 0.7476, 0.783], ["Be", 0.4967, 0.7239, 0.794], ["P", 0.9754, 0.5576, 0.2263], ["O", 0.4477, 0.069, 0.9156], ["O", 0.836, 0.5842, 0.2232], ["O", 0.2076, 0.2941, 0.1653], ["P", 0.349, 0.8567, 0.1349], ["O", 0.5874, 0.4185, 0.0452], ["Be", 0.0234, 0.9982, 0.2738], ["O", 0.7925, 0.793, 0.0937], ["Be", 0.6159, 0.0734, 0.3485], ["Be", 0.1492, 0.3357, 0.4682], ["O", 0.0832, 0.4995, 0.7808], ["Be", 0.1719, 0.6474, 0.105], ["Be", 0.0409, 0.8977, 0.4859], ["P", 0.5673, 0.0932, 0.9855], ["O", 0.0254, 0.7848, 0.8005], ["O", 0.258, 0.7594, 0.1802], ["Be", 0.4029, 0.4048, 0.8668], ["O", 0.3971, 0.6255, 0.3117], ["O", 0.3941, 0.5162, 0.5286], ["Be", 0.1737, 0.4907, 0.894], ["O", 0.1592, 0.6432, 0.9544], ["Be", 0.3046, 0.2985, 0.2775], ["O", 0.5837, 0.1728, 0.6831], ["Be", 0.3766, 0.3839, 0.4956], ["O", 0.4864, 0.0678, 0.2746], ["O", 0.0896, 0.9897, 0.3954], ["O", 0.5109, 0.3898, 0.7759], ["O", 0.8349, 0.7104, 0.6582], ["O", 0.2067, 0.1717, 0.9438], ["O", 0.1553, 0.3799, 0.6023], ["O", 0.0385, 0.6603, 0.1605], ["Be", 0.3349, 0.1727, 0.8829]]}, "structure_after_r2scan": {"lattice_angstrom": [[11.155, -0.092, 0.174], [-0.092, 10.955, -0.146], [0.174, -0.146, 11.048]], "sites_fractional": [["O", 0.7926, 0.3027, 0.1643], ["Be", 0.5619, 0.1949, 0.5454], ["Be", 0.8799, 0.9084, 0.1182], ["Be", 0.4815, 0.3292, 0.0867], ["O", 0.4729, 0.8311, 0.2083], ["O", 0.5706, 0.9662, 0.0454], ["Be", 0.0421, 0.6561, 0.8664], ["Be", 0.6738, 0.7545, 0.4122], ["O", 0.0025, 0.4351, 0.1574], ["Be", 0.0672, 0.6571, 0.4256], ["O", 0.9675, 0.2286, 0.9851], ["O", 0.4511, 0.9599, 0.5882], ["Be", 0.5781, 0.0208, 0.6213], ["Be", 0.4356, 0.6155, 0.603], ["O", 0.8715, 0.0872, 0.543], ["Be", 0.2921, 0.6557, 0.8916], ["O", 0.7011, 0.6224, 0.0154], ["Be", 0.9136, 0.2119, 0.8305], ["O", 0.7111, 0.4771, 0.6633], ["Be", 0.7923, 0.9216, 0.321], ["O", 0.3874, 0.3268, 0.9845], ["O", 0.6773, 0.97, 0.2718], ["O", 0.8079, 0.851, 0.8518], ["Be", 0.5102, 0.6817, 0.2373], ["O", 0.2231, 0.9075, 0.7085], ["Be", 0.36, 0.5676, 0.183], ["O", 0.0558, 0.1024, 0.1771], ["Be", 0.5611, 0.9526, 0.2023], ["Be", 0.7543, 0.5985, 0.6004], ["Be", 0.9881, 0.1078, 0.0575], ["Be", 0.9186, 0.347, 0.0642], ["Be", 0.8122, 0.5509, 0.9587], ["O", 0.8936, 0.6473, 0.8982], ["O", 0.0433, 0.2878, 0.7806], ["O", 0.651, 0.6822, 0.2709], ["O", 0.065, 0.2302, 0.4479], ["O", 0.6627, 0.1138, 0.8977], ["O", 0.001, 0.5455, 0.3595], ["O", 0.9218, 0.9917, 0.0153], ["P", 0.0526, 0.4082, 0.7067], ["Be", 0.0986, 0.2639, 0.9174], ["O", 0.3806, 0.8258, 0.0079], ["O", 0.434, 0.3121, 0.2265], ["Be", 0.1806, 0.0051, 0.6251], ["Be", 0.1587, 0.1171, 0.4311], ["Be", 0.7537, 0.9962, 0.5385], ["O", 0.3375, 0.8644, 0.4077], ["Be", 0.2559, 0.2895, 0.0194], ["Be", 0.164, 0.1753, 0.2113], ["O", 0.2328, 0.5337, 0.1481], ["O", 0.5335, 0.6182, 0.6973], ["Be", 0.6888, 0.1825, 0.7769], ["Be", 0.2879, 0.73, 0.3425], ["O", 0.3091, 0.9797, 0.1656], ["O", 0.3595, 0.7392, 0.8075], ["O", 0.7972, 0.2688, 0.7717], ["Be", 0.7335, 0.5697, 0.3343], ["Be", 0.5045, 0.8688, 0.9546], ["Be", 0.5853, 0.5494, 0.0554], ["O", 0.909, 0.9337, 0.2506], ["Be", 0.9307, 0.1904, 0.4611], ["Be", 0.7994, 0.7511, 0.9617], ["Be", 0.6915, 0.8741, 0.7764], ["O", 0.3198, 0.5207, 0.8718], ["Be", 0.3333, 0.1814, 0.6078], ["O", 0.267, 0.383, 0.4004], ["O", 0.438, 0.2585, 0.5326], ["O", 0.9316, 0.4304, 0.6535], ["Be", 0.0922, 0.8607, 0.7122], ["O", 0.7042, 0.4295, 0.3414], ["O", 0.9178, 0.0698, 0.7909], ["Be", 0.8819, 0.9736, 0.8856], ["O", 0.5469, 0.7947, 0.4562], ["O", 0.8463, 0.258, 0.3774], ["Be", 0.3062, 0.5491, 0.4177], ["Be", 0.347, 0.054, 0.2795], ["O", 0.6295, 0.08, 0.4911], ["Be", 0.3147, 0.8107, 0.7081], ["O", 0.4759, 0.6066, 0.1137], ["Be", 0.7458, 0.685, 0.1521], ["O", 0.2544, 0.152, 0.3167], ["O", 0.9904, 0.7661, 0.4705], ["O", 0.2027, 0.6491, 0.4228], ["Be", 0.8525, 0.7519, 0.5136], ["O", 0.3532, 0.2026, 0.7425], ["O", 0.2318, 0.1076, 0.5542], ["O", 0.7754, 0.8674, 0.451], ["O", 0.5543, 0.188, 0.0849], ["Be", 0.5834, 0.4895, 0.717], ["P", 0.4312, 0.8482, 0.5036], ["Be", 0.9381, 0.0456, 0.6544], ["O", 0.6901, 0.9573, 0.6671], ["O", 0.5731, 0.8233, 0.841], ["O", 0.7502, 0.6393, 0.4621], ["O", 0.6402, 0.217, 0.3081], ["Be", 0.806, 0.3867, 0.6997], ["Be", 0.7234, 0.3714, 0.0612], ["O", 0.375, 0.7484, 0.5895], ["O", 0.831, 0.4205, 0.9863], ["Be", 0.5184, 0.2027, 0.2324], ["Be", 0.4782, 0.2639, 0.7311], ["Be", 0.1509, 0.4202, 0.1226], ["P", 0.7497, 0.3055, 0.3007], ["O", 0.0425, 0.9542, 0.6177], ["O", 0.1501, 0.3874, 0.9786], ["Be", 0.8889, 0.7401, 0.772], ["Be", 0.4952, 0.7215, 0.7844], ["P", 0.9717, 0.5589, 0.2273], ["O", 0.4383, 0.0777, 0.9167], ["O", 0.8356, 0.5825, 0.2189], ["O", 0.2106, 0.2978, 0.165], ["P", 0.3523, 0.8514, 0.1409], ["O", 0.5969, 0.4121, 0.0591], ["Be", 0.0237, 0.0042, 0.2716], ["O", 0.804, 0.7978, 0.0928], ["Be", 0.6153, 0.073, 0.3505], ["Be", 0.1463, 0.3414, 0.4752], ["O", 0.0861, 0.5142, 0.7953], ["Be", 0.1677, 0.6526, 0.107], ["Be", 0.0341, 0.9, 0.4789], ["P", 0.5551, 0.092, 0.983], ["O", 0.0298, 0.762, 0.775], ["O", 0.2559, 0.7616, 0.1902], ["Be", 0.4061, 0.4172, 0.8801], ["O", 0.3904, 0.6246, 0.3141], ["O", 0.3957, 0.5124, 0.5235], ["Be", 0.1837, 0.5012, 0.9052], ["O", 0.1597, 0.6517, 0.9561], ["Be", 0.3032, 0.3002, 0.2784], ["O", 0.5829, 0.1762, 0.6845], ["Be", 0.3806, 0.3785, 0.4882], ["O", 0.4849, 0.0675, 0.2813], ["O", 0.0876, 0.9924, 0.3909], ["O", 0.5087, 0.391, 0.7824], ["O", 0.8238, 0.71, 0.6527], ["O", 0.2069, 0.1756, 0.9395], ["O", 0.1487, 0.3985, 0.6064], ["O", 0.0373, 0.6636, 0.1662], ["Be", 0.3256, 0.1527, 0.8701]]}, "run_times": ["r²SCAN and HSE06 on the channel's crystal in our DFT code (8 atoms): 8 s on 16 vCPUs (Intel Xeon).", "melt, quench and vibrations of the glass with PET-MAD, 6 runs (139 atoms): 3,218 to 3,987 s each on 4 vCPUs (AMD EPYC).", "r²SCAN relaxation of the glass in our DFT code, 6 runs (139 atoms): 128 to 317 s each on 16 vCPUs (Intel Xeon).", "levels of the glass in our DFT code, once with HSE06 and twice with dielectric-dependent PBE0, 6 runs (139 atoms): 158 to 400 s each on 16 vCPUs (AMD EPYC, Intel Xeon).", "melt and quench of the insulator on the channel with PET-MAD, 10 runs (313 atoms): 1,181 to 5,265 s each on 16 vCPUs (AMD EPYC, Intel Xeon).", "r²SCAN relaxation of the stack in our DFT code, 10 runs (409 atoms): 209 to 501 s each on 16 vCPUs (Intel Xeon)."]}